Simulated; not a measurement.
{"formula": "Ba4Mg3Al", "space_group": "P4/mmm", "property": "plasma frequency and Fermi velocity", "method": {"name": "r²SCAN", "program": "The DFT code and BoltzTraP2 26.3.1", "known_error": "In our tests on 28 metals, its plasma frequencies missed the measured ones by 13% in the median and were mostly too high, most of all in the magnets Fe and FeSn, at 1.7 and 2.6 times the measured."}, "notes": ["BoltzTraP2 interpolated the bands from 432 irreducible k-points. The sums over the Fermi surface are at 300 K, without spin–orbit coupling. The plasma frequency is Drude's, unscreened. All electrons are taken to have one mean free path λ, which isn't calculated. Correlations that make electrons heavier are left out."], "values": {"plasma_frequency_eV": 3.19, "rms_fermi_velocity_1e5_m_per_s": 4.46, "resistivity_times_mean_free_path_1e-16_ohm_m2": 22.3, "lowest_plasma_frequency_eV": 2.56, "highest_plasma_frequency_eV": 3.46, "resistivity_times_mean_free_path_along_best_axis_1e-16_ohm_m2": 19.1, "resistivity_times_mean_free_path_along_worst_axis_1e-16_ohm_m2": 33.7}, "structure": {"cell": {"a": 4.285, "c": 17.525}, "sites": [["Ba", "2g", 0, 0, 0.1291], ["Ba", "2g", 0, 0, 0.3879], ["Mg", "1c", 0.5, 0.5, 0], ["Mg", "2h", 0.5, 0.5, 0.2568], ["Al", "1d", 0.5, 0.5, 0.5]], "relaxed_in": "r²SCAN", "starting_structure": "a calculated one from the Alexandria database"}, "ground_state": {"method": "r²SCAN", "program": "dft", "energy_above_hull_meV_per_atom": 62, "magnetic_order": "none"}, "notes_on_the_results": {"notes": ["The plasma frequency is 3.46 eV in the ab plane and 2.56 along c, with a root mean square of 3.19. On their own k-mesh, these sums have 0.79 states per eV and atom at the Fermi level.", "The resistivity times λ is 19.1 × 10⁻¹⁶ Ω m² in the ab plane and 33.7 along c, with a harmonic mean of 22.3."]}, "run_times": {"this_property": ["r²SCAN single point with band energies (8 atoms, 243 k-points, bands at 40 k-points): 15 s on 4 vCPUs (AMD EPYC).", "r²SCAN single point with band energies, 6 runs (8 atoms, 243 k-points): from 6 s (bands at 84 k-points) to 18 s (bands at 320 k-points) on 16 vCPUs (AMD EPYC), summing to 76 s.", "BoltzTraP2, band interpolation and Boltzmann transport, 4 runs (8 atoms, 8 bands): from 3 s (40 irreducible k-points) to 5 s (432 irreducible k-points) on 4 vCPUs (AMD EPYC), summing to 16 s.", "Together these used 22 vCPU-minutes."]}}